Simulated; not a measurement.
{"formula": "InCrF4", "space_group": "C2/c", "property": "altermagnetism and spin splitting", "method": {"name": "r²SCAN+U (U = 1 eV on Cr)", "program": "dft", "known_error": "Its classing of a given order agreed with a second analysis for all 137 antiferromagnets in our tests, and r²SCAN overstated the largest splitting by 40% in the one metal that we set against photoemission (Yang et al., arXiv:2405.12575)."}, "notes": ["These values belong to the calculated collinear order, which may well not be the real one, and another order would have others.", "In the calculated order, spins are opposed in all of the Cr–Cr pairs at 3.67 Å and in none at 5.00 Å. The real crystal's pattern can be another.", "A mean splitting is over a k-mesh with points where symmetry allows no splitting, which in our tests made it typically 5% too low, and can hide most of a small one.", "The remaining notes are on the crystal's structure and ground state.", "In our tests on five chlorides and bromides, the gap in r²SCAN with a U was up to 1.5 eV too narrow. We have tested no fluoride, whose gap may be several eV too narrow.", "r²SCAN+U can choose the wrong magnetic order, or give one to a crystal that really has none."], "caution": "Some of these results are doubtful; see the notes after them.", "structure": {"cell": {"a": 13.374, "b": 5.002, "c": 5.362, "beta": 107.07}, "sites": [["In", "4e", 0, 0.2323, 0.25], ["Cr", "4c", 0.25, 0.25, 0], ["F", "8f", 0.1119, 0.3842, 0.9264], ["F", "8f", 0.2099, 0.05, 0.6774]], "relaxed_in": "r²SCAN+U (U = 1 eV on Cr)", "starting_structure": "a calculated one from the Alexandria database"}, "values": {"is_altermagnet": true, "largest_spin_moment_within_a_sphere_μB": 2.39, "wave_type": "d", "mean_splitting_in_the_top_1_eV_of_filled_states_eV": 0.045, "mean_splitting_in_the_bottom_1_eV_of_empty_states_eV": 0.039, "largest_splitting_in_those_filled_states_eV": 0.159, "is_clearly_below_other_sorts_of_order": false, "best_other_order_less_best_altermagnet_meV_per_magnetic_atom": -0.1}, "ground_state": {"method": "r²SCAN+U", "program": "dft", "energy_above_hull_meV_per_atom": 0, "magnetic_order": "antiferromagnetic"}, "notes_on_the_results": {"notes": ["It is an altermagnet, of d-wave type. No translation or inversion takes one spin's atoms to the other's, but a twofold rotation does. So the two spins' bands are split, with a sign that changes across two surfaces through Γ. Of the orders that were searched, the best that isn't an altermagnet lies within 0.5 meV per Cr of it, which is too close to rank. That compares the best order of each sort on the structure and k-points of the search's rougher runs, and so leaves out what each gains by relaxing. The two oppose about the same shares of the near pairs of spins, so a list of orders by those shares may show them as one. An order that alternates from cell to cell is no altermagnet. For each of the 5 distinct ways to double the cell, the one that is most like this order was also run, with no atom moved from this order's own relaxed structure. The lowest of those, which alternates across the (100) planes, lies within 0.5 meV per Cr of it, which is too close to rank. The energy that is given for the best other order counts the lowest of the doubled cells too.", "The splittings leave out spin–orbit coupling, and are between each band and the same band of the other spin at its k-point. The largest splitting found in the top 1 eV of the filled states is 0.16 eV, between −1.10 and −0.94 eV from the valence top, at a point near k = (0.38, 0.3, −0.38). Bands are paired in order of energy, which understates a splitting where they cross. Here k is in the reciprocal axes of the conventional cell."]}, "run_times": {"this_property": ["r²SCAN+U single point, 6 runs (spin-polarised): from 11 s (12 atoms, 120 k-points) to 19 s (24 atoms, 60 k-points) on 16 vCPUs (AMD EPYC), summing to 92 s."]}}